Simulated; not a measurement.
{"formula": "MgV2Te2O10", "space_group": "P-1", "property": "spin–orbit splittings at the band edges", "method": {"name": "r²SCAN with spin–orbit coupling", "program": "dft", "known_error": "In our tests on 11 semiconductors with no atom heavier than tellurium, r²SCAN's split-off energies were typically 5% under the measured ones (in Carrier and Wei, arXiv:cond-mat/0403409), while its gaps are usually too narrow, and its spin splittings have had only one test against measurement (Sakano et al., arXiv:1205.3005)."}, "notes": ["The bands, and so the gap, were made self-consistent with spin–orbit coupling, with no atom moved.", "The crystal has an inversion, which with time reversal keeps every level twofold, so no band's spins are split.", "Coordinates of k are in the reciprocal axes of the conventional cell.", "The remaining notes are on the crystal's structure and ground state.", "In our tests on thirteen oxides of pentavalent V, the gap in r²SCAN was from 13% narrower than the measured one to 30% wider, and more often wider."], "values": {"r²SCAN_gap_without_the_coupling_eV": 2.21, "r²SCAN_gap_with_the_coupling_eV": 2.21, "valence_top_at": "zone-boundary point k = (0.5, 0, 0)", "conduction_bottom_at": "near k = (0.13, −0.11, 0.22)", "valence_spin_splitting_meV": 0, "valence_spin_splitting_coefficient_α_eV_Å": 0, "conduction_spin_splitting_meV": 0, "conduction_spin_splitting_coefficient_α_eV_Å": 0}, "structure": {"cell": {"a": 4.825, "b": 6.377, "c": 6.604, "alpha": 84.57, "beta": 69.7, "gamma": 72.53}, "sites": [["Mg", "1a", 0, 0, 0], ["V", "2i", 0.3579, 0.8892, 0.3682], ["Te", "2i", 0.2834, 0.4092, 0.2224], ["O", "2i", 0.0477, 0.0277, 0.2938], ["O", "2i", 0.2864, 0.6171, 0.4089], ["O", "2i", 0.2986, 0.6696, 0.9606], ["O", "2i", 0.3481, 0.1531, 0.8585], ["O", "2i", 0.4048, 0.1762, 0.4249]], "relaxed_in": "r²SCAN", "starting_structure": "a calculated one from the Open Quantum Materials Database"}, "ground_state": {"method": "r²SCAN", "program": "dft", "energy_above_hull_meV_per_atom": 0, "magnetic_order": "none"}, "notes_on_the_results": {"notes": ["Without the coupling, neither edge is a threefold level that lies clear of the other bands, so no split-off energy is given."]}, "run_times": {"this_property": ["r²SCAN+SOC single point with band energies (15 atoms, 60 k-points, with a search for the band edges over many further k-points): 32 s on 16 vCPUs (Intel Xeon)."]}}